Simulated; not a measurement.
{"formula": "Rb2Au3Sn2", "space_group": "P2_1/c", "property": "Mössbauer parameters", "of": {"nucleus": "119Sn"}, "method": {"name": "r²SCAN", "program": "dft", "known_error": "In our tests its isomer shifts missed 27 measured ones by 0.12 mm/s on average, and its splittings were typically a quarter off, and too large for tin(II)."}, "notes": ["The parameters are for atoms at rest. Velocities are for the γ ray of 23.87 keV. The splitting has the sign of eQVzz, for the excited level's tabulated quadrupole moment Q of −132 mb (Stone, IAEA, INDC(NDS)-0833, 2021).", "The isomer shift is against CaSnO₃ or SnO₂, from the density at the nucleus by a straight line that is fitted to the measured shifts of 27 sites. How well it ranks similar crystals hasn't been tested.", "Spin–orbit coupling is left out, which can move the gradients at and beside Au and Sn. In our tests it moved some heavy elements' by next to nothing, and Bi's in Bi₂Se₃ by over half."], "structure": {"cell": {"a": 7.424, "b": 7.634, "c": 9.097, "beta": 112.06}, "sites": [["Rb", "4e", 0.1943, 0.1034, 0.4], ["Au", "2a", 0, 0, 0], ["Au", "4e", 0.44, 0.667, 0.2819], ["Sn", "4e", 0.3511, 0.613, 0.5413]], "relaxed_in": "r²SCAN", "starting_structure": "a calculated one from the Alexandria database"}, "values": {"sites": {"Sn": {"isomer_shift_mm_per_s": 1.88, "quadrupole_splitting_mm_per_s": 1.18, "Vzz_1e21_V_per_m2": -12.9, "asymmetry": 0.8, "Vzz_axis": "at 37° to its shortest bond (to Au)"}}}, "ground_state": {"method": "r²SCAN", "program": "dft", "energy_above_hull_meV_per_atom": 33, "magnetic_order": "none"}, "notes_on_the_results": {"notes": ["By Löwdin's projections, Sn's valence shell holds 1.58 s and 3.16 p electrons, of which the p orbital along the axis of Vzz holds 1.19 electrons, and the two across it 0.98 each on average. These counts move charge from anions to cations, so they compare only between sites with like neighbours, and to about 0.03 electron. In our tests such counts followed large changes of a gradient, but not always those of about 10%. In a few test crystals an s electron was worth about +3.6 mm/s of shift, and a p electron −0.4."]}, "run_times": {"this_property": ["r²SCAN single point with electric field gradients, 2 runs (14 atoms): 33 s (192 k-points) and 60 s (392 k-points) on 16 vCPUs (Intel Xeon).", "r²SCAN single point (14 atoms, 192 k-points): 45 s on 16 vCPUs (Intel Xeon).", "Together these used 37 vCPU-minutes."]}}